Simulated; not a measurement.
{"formula": "NbO2", "space_group": "P2_1/c", "property": "point defect", "of": {"defect": "C on O's site", "site": ["O", "4e", 0.1242, 0.7281, 0.404]}, "method": {"name": "HSE06 supercell at one k-point, with the atoms held where r²SCAN left them after a search in PBEsol, and corrected for its size", "program": "VASP 6.6.1, with our DFT code for the band gap and the permittivities, and pydefect 0.10.1 for the correction", "known_error": "Only two deep acceptors' levels were checked, which were 0.06 and 0.13 eV deeper than measured."}, "notes": ["Only the nearest neighbours are listed, so longer bonds may be left out."], "caution": "Some of these results are doubtful; see the notes after them.", "structure": {"cell": {"a": 5.692, "b": 4.845, "c": 5.7, "beta": 116.53}, "sites": [["Nb", "4e", 0.2309, 0.0227, 0.2156], ["O", "4e", 0.1242, 0.7281, 0.404], ["O", "4e", 0.4045, 0.1997, 0.6083]], "relaxed_in": "r²SCAN", "starting_structure": "a calculated one from the Open Quantum Materials Database"}, "values": {"host_band_gap_eV": 1.18, "stable_charges": null, "transition_levels": [{"charges": "0/-2", "above_valence_band_eV": null, "below_conduction_band_eV": null}]}, "ground_state": {"method": "r²SCAN", "program": "our DFT code", "energy_above_hull_meV_per_atom": 0, "magnetic_order": "none"}, "notes_on_the_results": {"notes": ["Charges from 0 to −2 were calculated, in a supercell of 72 atoms whose images lie 9.7 Å apart. There, at one mean-value k-point, away from Γ, VASP relaxed eight defect structures with PBEsol, and then, with r²SCAN, the best at each charge that the defect held. A relaxation stops, often at its first step in the second functional, once it is predicted to gain under 4 meV more in the first or 8 meV in the second, and that gain is counted. One that runs out of steps may have up to 50 meV left. The size correction (after Kumagai and Oba) uses a static permittivity of 20 to 34 by axis. Of two sites it is on the one that is lowest at a charge of −2, by 0.40 eV in PBEsol. Its other charges were started only there, and on another site its levels may differ.", "VASP then ran HSE06 on three of the defect's structures and on the perfect cell, with the atoms held. Those are the states that were stable in r²SCAN or might become so, and the hybrid hasn't tested any other charge. The valence-band top is the perfect cell's highest level, moved by r²SCAN's step from its k-point to the true top, and the gap of 1.2 eV is HSE06's by our DFT code.", "The study in r²SCAN has these doubts. At a charge of −2, but for the move of the conduction-band bottom to HSE06's, electrons are bound hardly more deeply than in the perfect crystal, if at all, and may lie on the host. So that charge isn't counted. Whether a charge more negative than 0 is stable isn't known, since that turns on an energy that this method can't give. The hybrid ran only on its structures, so a level beside a charge of −2 isn't settled here either.", "As the Fermi level rises through the gap, the defect's charge seems to go from 0 to −2. (0/−2) isn't settled, and came out 0.91 eV above the valence-band top and 0.27 eV below the conduction-band bottom. It takes more than one electron at once, but there the charge −1 lies 0.02 eV higher, so near that a negative U isn't shown. No positive state was found to be stable in the gap.", "Counting from the valence-band top, the study from r²SCAN's energies, in the same gap, has (0/−2) at 0.91 eV. Not all of that study's levels are settled.", "At a charge of −2, it has 3 Nb at 1.96 to 2.05 Å, where O had 3 Nb at 2.01 to 2.08 Å. At a charge of 0, it has 3 Nb at 1.95 to 2.09 Å, where O had 3 Nb at 2.01 to 2.08 Å.", "No run was made at a positive charge, since the search stops where PBEsol shows no level of the defect's own for more holes, so such a state isn't ruled out. That near the conduction-band bottom, and at so high a charge, (0/−2) may not lie in the gap at all, given the error of the correction for the cell's size. Not every starting structure settled in the search for a distortion that traps a hole at a charge of −2, so a lower state at a charge of −1 may have been missed.", "Another form of this crystal is 1 meV per atom lower, so this one may be unstable to a distortion that this supercell can't hold.", "The remaining notes are on the crystal's structure and ground state.", "In r²SCAN, a gap as narrow as this crystal's is often half the real one, or less."]}, "run_times": {"this_property": ["Our DFT code, r²SCAN single point (12 atoms, 64 k-points): 7 s on 4 vCPUs (AMD EPYC).", "Our DFT code, HSE06 single point with band energies (12 atoms, 126 k-points, bands at 3 k-points): 90 s on 16 vCPUs (AMD EPYC).", "Our DFT code, r²SCAN single point with band energies (12 atoms, 126 k-points, bands at 4 k-points): 9 s on 4 vCPUs (AMD EPYC).", "Our DFT code, r²SCAN DFPT Γ-point phonons, permittivity and Born charges with their ground state (12 atoms, 160 k-points, further k-points of its own for the field's response): 63 s on 16 vCPUs (AMD EPYC).", "pydefect, finite-size charge corrections, 9 runs: 2 to 3 s each on 4 vCPUs, summing to 19 s.", "Its runs, timed or not, include those on the perfect crystal, and the semilocal search for the defect's structures."]}}